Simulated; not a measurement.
{"formula": "ZnHfN2", "space_group": "I-42d", "property": "Seebeck coefficient against doping and temperature", "of": {"carriers": "electrons"}, "method": {"name": "Boltzmann equation at a constant relaxation time, on HSE06's bands with spin–orbit coupling, as our own script fitted them to its levels and r²SCAN's", "program": "The DFT code and BoltzTraP2 26.3.1", "known_error": "In our only tests with gaps over 1 eV in r²SCAN, on three oxides and TiCoSb, whose gaps reach 2.2 eV, it fell short of all 14 measured coefficients, typically by a third."}, "notes": ["BoltzTraP2 interpolated the bands from 204 k-points that symmetry leaves distinct, and misses further points near the edges by about 1 meV.", "Each mass is that of one parabolic band with as many electrons and the same conductivity or Seebeck coefficient.", "The values without an axis are for grains of all orientations side by side.", "While one sign of carrier conducts, the coefficient depends on how the relaxation time changes with energy, and not on its length. The second set of values has scattering in proportion to the density of states, which in doped crystals missed measurements by more, nearly always falling short, and sometimes had the wrong sign.", "Doping only moves the Fermi level in the static crystal's bands, which is crude at 10²¹ per cm³. Phonon drag and polarons are left out, and whether the crystal can be so doped or so heated isn't calculated.", "The remaining notes are on the crystal's structure and ground state.", "The gap in r²SCAN is typically 20 to 30% too narrow, by our tests."], "caution": "Some of these results are doubtful; see the notes after them.", "structure": {"cell": {"a": 4.701, "c": 9.727}, "sites": [["Zn", "4a", 0, 0, 0], ["Hf", "4b", 0, 0, 0.5], ["N", "8d", 0.2535, 0.25, 0.125]], "relaxed_in": "r²SCAN", "starting_structure": "a calculated one from the Alexandria database"}, "values": {"net_doping_per_cm3": [1e+18, 1e+19, 1e+20, 1e+21], "seebeck_coefficient_microvolt_per_K": {"300 K": [-432, -238, -81, null], "600 K": [-520, -324, -145, null], "900 K": [-577, -380, -194, -75]}, "seebeck_coefficient_with_scattering_by_density_of_states_microvolt_per_K": {"300 K": [-388, -197, -55, null], "600 K": [-473, -278, -104, null], "900 K": [-523, -326, -142, -30]}, "seebeck_coefficient_by_axis_microvolt_per_K": {"a": {"300 K": [-433, -239, -81, null], "600 K": [-521, -324, -144, null], "900 K": [-576, -379, -192, -72]}, "c": {"300 K": [-429, -236, -82, null], "600 K": [-520, -324, -146, null], "900 K": [-580, -382, -198, -81]}}, "conductivity_over_relaxation_time_1e18_per_ohm_m_s": {"300 K": [0.045, 0.45, 4.5, null], "600 K": [0.044, 0.44, 4.4, null], "900 K": [0.044, 0.44, 4.3, 40]}, "conductivity_over_relaxation_time_by_axis_1e18_per_ohm_m_s": {"a": {"300 K": [0.047, 0.48, 4.8, null], "600 K": [0.047, 0.47, 4.7, null], "900 K": [0.047, 0.47, 4.6, 41]}, "c": {"300 K": [0.039, 0.39, 3.8, null], "600 K": [0.038, 0.38, 3.8, null], "900 K": [0.038, 0.38, 3.8, 38]}}, "fermi_level_above_the_conduction_band_bottom_eV": {"300 K": [-0.07, 0.0, 0.12, null], "600 K": [-0.19, -0.06, 0.1, null], "900 K": [-0.33, -0.14, 0.07, 0.49]}, "conductivity_mass_in_electron_masses": {"300 K": [0.63, 0.63, 0.63, null], "600 K": [0.63, 0.63, 0.64, null], "900 K": [0.64, 0.65, 0.65, 0.71]}, "seebeck_mass_in_electron_masses": {"300 K": [0.62, 0.61, 0.61, null], "600 K": [0.62, 0.62, 0.62, null], "900 K": [0.64, 0.64, 0.65, 0.86]}, "highest_power_factor_over_relaxation_time_1e10_W_per_m_K2_s": {"300 K": 3.2, "600 K": 11, "900 K": 22}, "doping_at_that_power_factor_per_cm3": {"300 K": 4e+19, "600 K": 1e+21, "900 K": 1e+21}, "seebeck_coefficient_at_that_power_factor_microvolt_per_K": {"300 K": -134, "600 K": -53, "900 K": -75}, "with_a_coefficient_of_at_least_100_microvolt_per_K": {"highest_power_factor_over_relaxation_time_1e10_W_per_m_K2_s": {"600 K": 9.3, "900 K": 21}, "doping_at_that_power_factor_per_cm3": {"600 K": 1e+20, "900 K": 5e+20}, "seebeck_coefficient_at_that_power_factor_microvolt_per_K": {"600 K": -125, "900 K": -100}}, "gap_of_these_bands_eV": 3.24}, "ground_state": {"method": "r²SCAN", "program": "dft", "energy_above_hull_meV_per_atom": 86, "magnetic_order": "none"}, "notes_on_the_results": {"notes": ["The bands are r²SCAN's, corrected by a fit to HSE06's own levels at 53 k-points. Near the edges the fit misses a point that is left out of it by about 4 meV, on average.", "The bands have a gap of 3.24 eV, against a gap of 2.51 eV in r²SCAN with spin–orbit coupling.", "Within 0.3 eV of their bottom, the conduction bands have minima at Γ (one valley).", "A null Seebeck coefficient at one doping is where the Fermi level would lie over 0.5 eV beyond the gap, which wasn't calculated.", "The highest power factor is sought among the dopings of 10¹⁷ to 10²¹ per cm³ that give the coefficient the carriers' own sign, and leave the Fermi level within 0.5 eV of the gap. At 600 and 900 K it is still rising at one of those limits. At 600 and 900 K its coefficient is under 100 μV/K in size, so the carriers' own conduction of heat would leave a poor thermoelectric.", "The remaining notes are on the crystal's structure and ground state.", "The crystal lies 86 meV per atom above another structure of this formula, one from the Materials Project in space group P3m1."]}, "run_times": {"this_property": ["r²SCAN+SOC single point with band energies, 3 runs (8 atoms, 75 k-points): from 18 s (bands at 48 k-points) to 23 s (bands at 85 k-points) on 16 vCPUs (Intel Xeon), summing to 59 s.", "r²SCAN+SOC single point with band energies, 3 runs (8 atoms, 75 k-points): from 16 s (bands at 8 k-points) to 23 s (bands at 11 k-points) on 4 vCPUs (Intel Xeon), summing to 62 s.", "Gaussian-process model of a hybrid's correction to the bands, 3 runs: 2 to 3 s each on 4 vCPUs (AMD EPYC), summing to 7 s.", "HSE06+SOC single point with band energies, 2 runs (8 atoms, 32 k-points, light settings): 1.9 min (bands at 20 k-points) and 2.7 min (bands at 25 k-points) on 16 vCPUs (Intel Xeon).", "BoltzTraP2, band interpolation and Boltzmann transport (8 atoms, 14 bands, 204 irreducible k-points): 10 s on 4 vCPUs (AMD EPYC).", "BoltzTraP2, band interpolation and search for valleys (8 atoms, 14 bands, 204 irreducible k-points): 4 s on 4 vCPUs (AMD EPYC).", "Together these used 94 vCPU-minutes."]}}